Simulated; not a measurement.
{"what": "Modifying a surface, as before an etch: added I, on bare ZrN(100)", "coverage": "6 I atoms in the cell, which is 7.2 per nm², or 3/4 for each (1×1) cell of the unreconstructed face", "series": "The coverage changes, through 1, 2, 4, 6 and 8 in the cell.", "method": "Plane-wave PAW DFT in our DFT code, with a smooth cutoff centred on 570 eV, a shifted 4×4 mesh, a dipole correction, and Gaussian smearing of 0.2 eV, extrapolated to zero. Slabs and gases were relaxed in r²SCAN+rVV10. RPBE and rev-vdW-DF2 are single points on the r²SCAN+rVV10 structures and lattice, and of those only rev-vdW-DF2 has dispersion. The cell keeps the untreated lattice, so a modified layer can be strained. Energies have no zero-point, thermal or spin–orbit terms, and none is a barrier. Each slab's energy had a search for lower electronic states, spin-polarised ones included. Each gas is the lowest of a few shapes, in each functional's own lowest spin, which needn't be the measured ground state.", "starting_surface": "Zr₃₂N₃₂, over 83.8 Å². The slab was cut from the bulk crystal, with 4 atomic layers. The lowest 2 are held at the bulk's places.", "search": "Basin hopping with short anneals, on the learned potentials PET-MAD-XS and PET-MAD-S (1.6), which have no spin, tried 5,382 structures, with the added atoms on the surface, in its bonds and beneath it. The lowest structures at a neighbouring coverage (after a further search) and with other added elements were also tried here, first on a learned potential. The surface's own atoms could move, but none was added or lost. A structure didn't count if a molecule had come off, if two like added atoms had bonded, if one lay among the held atoms, or if it stood over 6 Å above the starting top. DFT calculated 9 of them and relaxed 2, with PET-MAD-S choosing the optimiser's steps. DFT ranked them without spin, apart from the few that had a search for lower states, and then tried 4 of the others again with spin. The lowest in this cell needn't be the real surface's form, nor one that it can reach.", "known_errors": "This surface's values haven't been checked against measurements. On elemental metals, r²SCAN+rVV10 overbound 14 measured adatoms by a mean 12% of their bonds (0.41 eV), and RPBE erred by 5%. Against nine measured enthalpies of reactions among main-group gases, the bare electronic energies were off by a mean 2% (0.16 eV) in r²SCAN+rVV10, 8% in RPBE, 5% in rev-vdW-DF2 and 2% in HSE06. Against four of tungsten's fluorides, which also lack spin–orbit coupling, r²SCAN+rVV10 overbound by a mean 7% (0.9 eV). Removal energies haven't been checked against measurements, and aren't etch rates. They can jump by several eV between coverages, with how well the hole heals. Of about 1,600 whose remaining atoms another calculation also reached, a fifth were over 10% lower with the rest in its lowest known form. RPBE's removal energies can be far below the others'. In one test each on Si, TiN and HfO₂, relaxing the slabs in RPBE at its own volume raised them by 1, 5 and 19% (up to 0.65 eV), which closed under a fifth of that difference. A second search, twice as hard and from another seed, ended over 0.05 eV a cell above or below the first in 3 of 78 plain overlayers, and in 33 of 76 rebuilt layers. Those 33 differed by a median 3% of the mean reaction energy (0.04 eV), and four by over 10%. On the same structures and one k-point, VASP differed from our DFT code by a mean 0.7% in both 173 reaction energies (0.01 eV) and 100 removal energies (0.03 eV).", "lowest_structure_in_r²SCAN+rVV10": "The added atoms lie on the surface, and break none of its back bonds.", "reaction_energies_eV (negative is downhill)": [{"reaction": "1/2 I₂(g) → I(surface)", "mean_from_the_starting_surface": {"r²SCAN+rVV10": -2.09, "RPBE": -1.21, "rev-vdW-DF2": -1.8}, "methods_on_its_sign": "they agree", "mean_from_4_to_6_in_the_cell": {"r²SCAN+rVV10": -1.26, "RPBE": -0.17, "rev-vdW-DF2": -1.06}}, {"reaction": "I(g) → I(surface)", "mean_from_the_starting_surface": {"r²SCAN+rVV10": -3.13, "RPBE": -2.21, "rev-vdW-DF2": -2.92}, "methods_on_its_sign": "they agree"}, {"reaction": "HI(g) → I(surface) + 1/2 H₂(g)", "mean_from_the_starting_surface": {"r²SCAN+rVV10": -2.04, "RPBE": -1.18, "rev-vdW-DF2": -1.8}, "methods_on_its_sign": "they agree"}], "taking_off_an_atom": {"about": "The energy to take one atom of the surface into the gas, alone or with ligands from within 5 Å. PET-MAD-S ranked up to 12 unlike atoms that have enough within that reach, mostly with only their own and the nearest others, and DFT relaxed what the easiest of those left behind. That had no further search, so each value is an upper bound on its reaction's energy in this cell. A lone atom was taken from a modified site. Bonds and moves are net changes, since a like atom can drop into the hole. Only these products were tried.", "from_this_surface": [{"leaves_as": "ZrI(g)", "its_unpaired_electrons_in_r²SCAN+rVV10": 3, "energy_eV": {"r²SCAN+rVV10": 7.22, "RPBE": 5.43, "rev-vdW-DF2": 7.76}, "methods_on_the_sign": "they agree", "bonds_cut": {"Zr–N": 5, "Zr–I": 1}, "net_bonds_gained_by_the_rest": {"Zr–I": 1}, "its_ligands": "It had 1 of its 1 ligand already.", "atoms_tried": 3, "largest_move_of_the_rest_Å": 1.84}, {"leaves_as": "ZrI₄(g)", "its_unpaired_electrons_in_r²SCAN+rVV10": 0, "energy_eV": {"r²SCAN+rVV10": 4.5, "RPBE": 0.89, "rev-vdW-DF2": 4.26}, "methods_on_the_sign": "they agree", "bonds_cut": {"Zr–N": 5, "Zr–I": 6}, "net_bonds_gained_by_the_rest": {"Zr–I": 1}, "its_ligands": "It had 1 of its 4 ligands, and took 3 from other atoms.", "atoms_tried": 3, "largest_move_of_the_rest_Å": 1.73}], "from_the_starting_surface": [{"leaves_as": "Zr(g)", "its_unpaired_electrons_in_r²SCAN+rVV10": 4, "energy_eV": {"r²SCAN+rVV10": 8.88, "RPBE": 8.31, "rev-vdW-DF2": 9.48}, "methods_on_the_sign": "they agree", "bonds_cut": {"Zr–N": 5}, "atoms_tried": 1, "largest_move_of_the_rest_Å": 0.18}]}, "the_modified_layer": {"about": "All in r²SCAN+rVV10, as means over each group. For the surface's own atoms, two numbers are the values before and after the modification. Bonds are judged by distance. A back bond joins two of the starting surface's atoms, other than H and terminal groups, and counts as broken once it's 25% longer or another atom has gone into it. ICOHP (more negative for a stronger covalent bond, and not a bond energy) and the bond order ICOBI come from our DFT code's own, still provisional projection, and compare only between bonds of the same elements. Bader's charges are left out where their basins are in doubt. Löwdin's depend on the projection, and show only trends.", "added_atoms": [{"atoms": "4 I, bonded to 2 Zr", "height_over_those_Å": 2.53, "Bader_charge_e": -0.53, "Löwdin_charge_e": -0.14, "I–Zr": {"length_Å": 3.028, "range_Å": [2.87, 3.18], "ICOHP_eV": -2.43, "ICOBI": 0.53}}, {"atoms": "2 I, bonded to 1 Zr", "height_over_those_Å": 2.76, "Bader_charge_e": -0.48, "Löwdin_charge_e": -0.15, "I–Zr": {"length_Å": 2.765, "ICOHP_eV": -4.08, "ICOBI": 0.89}}], "lowest_and_highest_added_atom_over_the_starting_top_Å": [2.65, 2.78], "mean_distance_to_the_nearest_like_added_atom_Å": {"I": 3.49}, "the_surface's_atoms": [{"atoms": "6 Zr, bonded to 1 I of the added atoms", "rise_Å": 0.18, "Bader_charge_e": [1.99, 2.15], "change_of_Löwdin_charge_e": 0.06, "back_bonds_an_atom": {"before": 5.0, "kept": 5.0}, "kept_back_bonds": {"to": "N", "length_Å": [2.268, 2.293], "ICOHP_eV": [-3.69, -3.41], "ICOBI": [0.581, 0.519]}}, {"atoms": "2 Zr, bonded to 2 I of the added atoms", "rise_Å": 0.36, "Bader_charge_e": [1.99, 2.16], "change_of_Löwdin_charge_e": 0.12, "back_bonds_an_atom": {"before": 5.0, "kept": 5.0}, "kept_back_bonds": {"to": "N", "length_Å": [2.268, 2.338], "ICOHP_eV": [-3.69, -3.11], "ICOBI": [0.581, 0.489]}}], "broken_back_bonds_in_the_cell": 0}, "levels_eV": {"work_function_before_and_after": {"r²SCAN+rVV10": [2.29, 5.04], "RPBE": [2.13, 4.79], "rev-vdW-DF2": [2.72, 5.08]}, "its_change": {"r²SCAN+rVV10": 2.76, "RPBE": 2.66, "rev-vdW-DF2": 2.35}}, "other_structures": {"others_that_r²SCAN+rVV10_relaxed_to_within_0.01_to_0.2_eV_a_cell": 0, "some_with_other_sites_or_bonds (which needn't be the next lowest)": [{"r²SCAN+rVV10_energy_above_this_one_eV_a_cell": 1.5, "added_atoms": "5 I bonded to 2 Zr; 1 I bonded to 1 Zr. Broken bonds of the surface's own: 4."}]}, "structure": {"about": "Relaxed in r²SCAN+rVV10, in Cartesian Å, and without its 32 deepest atoms.", "cell": [[9.154, 0.0, 0.0], [0.0, 9.154, 0.0], [0.0, 0.0, 26.0]], "added": ["I 2.19 2.19 11.70", "I 4.67 4.67 11.70", "I 5.33 8.22 11.57", "I 7.80 1.53 11.57", "I 8.22 5.34 11.57", "I 1.53 7.80 11.57"], "others": ["Zr 6.85 6.85 9.13", "Zr 0.01 0.01 9.13", "Zr 9.14 4.59 8.95", "Zr 2.28 6.88 8.95", "Zr 6.88 2.28 8.95", "Zr 4.59 9.14 8.95", "Zr 4.58 4.58 8.94", "Zr 2.29 2.29 8.94", "N 2.26 4.61 8.80", "N 4.61 2.26 8.80", "N 6.90 9.12 8.75", "N 9.12 6.90 8.75", "N 6.82 4.54 8.74", "N 4.54 6.82 8.74", "N 2.33 0.04 8.74", "N 0.04 2.33 8.74", "N 0.01 0.01 6.72", "N 6.86 6.86 6.72", "N 9.15 4.59 6.68", "N 2.28 6.87 6.68", "N 4.59 9.15 6.68", "N 6.87 2.28 6.68", "N 2.30 2.30 6.64", "N 4.57 4.57 6.64", "Zr 9.13 6.89 6.59", "Zr 6.89 9.13 6.59", "Zr 2.28 0.00 6.56", "Zr 6.86 4.58 6.56", "Zr 0.00 2.28 6.56", "Zr 4.58 6.86 6.56", "Zr 2.28 4.59 6.56", "Zr 4.59 2.28 6.56"]}, "run_times": ["r²SCAN+rVV10 relaxation of the starting surface in our DFT code, with other functionals' single points (64 atoms): 1,320 s on 16 vCPUs (AMD EPYC).", "r²SCAN+rVV10 relaxations of a gas in our DFT code, with other functionals' single points, 7 runs (1 to 5 atoms): 29 to 3,056 s each on 8 vCPUs (AMD EPYC, AMD EPYC 9755, Intel Xeon).", "relaxations with the treatment undone, on the learned potential PET-MAD-S (1.6): 19 s on 32 vCPUs (AMD EPYC 9755).", "r²SCAN+rVV10 relaxations of the surfaces that products leave behind, in our DFT code, with other functionals' single points, 3 runs (63 to 68 atoms): 654 to 1,648 s each on 32 vCPUs (AMD EPYC, AMD EPYC 9755, Intel Xeon).", "basin hopping on the learned potentials PET-MAD-XS and PET-MAD-S (1.6), 3 runs (70 atoms): 641 to 766 s each on 16 vCPUs (AMD EPYC).", "r²SCAN+rVV10 relaxations of a coverage's candidates in our DFT code, with other functionals' single points, 2 runs (70 atoms): 1,328 to 1,459 s each on 32 vCPUs (AMD EPYC).", "relaxations with a learned potential, and not DFT, 2 runs (70 atoms): 1 to 2 s each on one shared H100."]}